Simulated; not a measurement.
{"formula": "BaMn4O8", "space_group": "I4/m", "property": "plasma frequency and Fermi velocity", "method": {"name": "r²SCAN+U (U = 1.7 eV on Mn)", "program": "The DFT code and BoltzTraP2 26.3.1", "known_error": "In our tests on 28 metals, its plasma frequencies missed the measured ones by 13% in the median and were mostly too high, most of all in the magnets Fe and FeSn, at 1.7 and 2.6 times the measured."}, "notes": ["BoltzTraP2 interpolated the bands from 1037 irreducible k-points. The sums over the Fermi surface are at 300 K, without spin–orbit coupling. The plasma frequency is Drude's, unscreened. All electrons are taken to have one mean free path λ, which isn't calculated. Correlations that make electrons heavier are left out.", "These figures depend on the U, and this method can leave a real Mott insulator metallic.", "These are the figures of the magnetic order that is given, and can change much with that order.", "The remaining notes are on the crystal's structure and ground state.", "r²SCAN+U can choose the wrong magnetic order, or give one to a crystal that really has none."], "caution": "Some of these results are doubtful; see the notes after them.", "values": {"plasma_frequency_eV": 1.88, "rms_fermi_velocity_1e5_m_per_s": 2.98, "resistivity_times_mean_free_path_1e-16_ohm_m2": 42.2, "lowest_plasma_frequency_eV": 0.77, "highest_plasma_frequency_eV": 3.07, "resistivity_times_mean_free_path_along_best_axis_1e-16_ohm_m2": 15.8, "resistivity_times_mean_free_path_along_worst_axis_1e-16_ohm_m2": 252, "spin_polarisation_of_current_percent": 100}, "structure": {"cell": {"a": 9.622, "c": 3.11}, "sites": [["Ba", "2a", 0, 0, 0], ["Mn", "8h", 0.1516, 0.3361, 0], ["O", "8h", 0.0418, 0.6675, 0], ["O", "8h", 0.3055, 0.6507, 0]], "relaxed_in": "r²SCAN+U (U = 1.7 eV on Mn)", "starting_structure": "a calculated one from the Materials Project"}, "ground_state": {"method": "r²SCAN+U", "program": "dft", "energy_above_hull_meV_per_atom": 56, "magnetic_order": "ferromagnetic"}, "notes_on_the_results": {"notes": ["The plasma frequency is 0.77 eV in the ab plane and 3.07 along c, with a root mean square of 1.88.", "The resistivity times λ is 252 × 10⁻¹⁶ Ω m² in the ab plane and 15.8 along c, with a harmonic mean of 42.2.", "The mean plasma frequency is 1.88 eV for the majority spin and 0.00 eV for the minority spin, which add in squares. In these sums the two spins have 0.17 and 0.00 states per eV and atom. With one relaxation time, the current's spin polarisation is 100%, in favour of the majority spin.", "Its free electrons move almost only along one direction. Such a metal often opens a gap by a Peierls distortion, which needs a larger cell or less symmetry than the relaxation allows.", "The remaining notes are on the crystal's structure and ground state.", "The crystal's relaxation began in space group C2/m with 13 atoms in the primitive cell, and ended within 0.03 Å of the higher symmetry of space group I4/m.", "Another structure of this formula, one from the Materials Project in space group P-1, lies 23 meV per atom below the crystal.", "The crystal comes out as a metal with its U, which suits insulators: a U favours moments, and an order of charges or orbitals that would open a gap can be missed."]}, "run_times": {"this_property": ["r²SCAN+U single point with band energies, 6 runs (13 atoms, 648 k-points, spin-polarised): from 49 s (bands at 157 k-points) to 78 s (bands at 518 k-points) on 16 vCPUs (AMD EPYC), summing to 6.5 min.", "BoltzTraP2, band interpolation and Boltzmann transport, 3 runs (13 atoms, 4 bands): from 2 s (157 irreducible k-points) to 5 s (1,037 irreducible k-points) on 4 vCPUs (AMD EPYC), summing to 9 s.", "Together these used 1.8 vCPU-hours."]}}